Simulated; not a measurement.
{"formula": "ZrFeNiSi2", "space_group": "I-4m2", "property": "altermagnetism and spin splitting", "method": {"name": "r²SCAN", "program": "dft", "known_error": "Its classing of a given order agreed with a second analysis for all 137 antiferromagnets in our tests, so it is as sure as the calculated order and structure."}, "notes": ["In the calculated order, spins are opposed in half of the Fe–Fe pairs at 3.77 Å and in all at 5.33 Å. The real crystal's pattern can be another.", "The remaining notes are on the crystal's structure and ground state.", "r²SCAN puts the magnetic metals Cr, Fe and Co too low in energy beside many of their compounds, so one that has been made can seem unstable, most of all where that element is among its competing phases.", "A non-collinear magnetic order, of which none was calculated, may be lower.", "r²SCAN can give a metal moments that are too large, or that the real one lacks, and can choose the wrong order."], "caution": "The crystal's structure or ground state is in some doubt; see the notes after the results.", "structure": {"cell": {"a": 3.766, "c": 9.651}, "sites": [["Zr", "2a", 0, 0, 0], ["Fe", "2c", 0, 0.5, 0.25], ["Ni", "2d", 0, 0.5, 0.75], ["Si", "4e", 0, 0, 0.3786]], "relaxed_in": "r²SCAN", "starting_structure": "a calculated one from the Alexandria database"}, "values": {"is_altermagnet": false, "largest_spin_moment_within_a_sphere_μB": 1.34}, "ground_state": {"method": "r²SCAN", "program": "dft", "energy_above_hull_meV_per_atom": 25, "magnetic_order": "antiferromagnetic"}, "notes_on_the_results": {"notes": ["It isn't an altermagnet, since a translation takes one spin's atoms to the other's, which makes the two spins' bands the same at every k-point. None of the orders that were searched is one.", "The remaining notes are on the crystal's structure and ground state.", "In its magnetic order, a distortion strains the crystal by up to 0.2%, which is averaged out in the structure that is given."]}}